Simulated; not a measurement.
{"formula": "Ag2(O2)F3", "space_group": "P-1", "property": "Bader charges", "method": {"name": "r²SCAN, with Bader's analysis of the density", "program": "our DFT code", "known_error": "In our tests on over 100 crystals, our DFT code's and VASP's mean charges of an element differed by 0.01 e in the median, and by about 0.3 e at most, in perchlorates, where our DFT code's match a calculation with all the electrons."}, "notes": ["A Bader charge is not an oxidation state: in a salt it's usually smaller, and in an alloy it also counts how the atoms share the space.", "Our own script averages the atoms' charges, and gives any maximum of the density on a bond between two like atoms of a non-metal or metalloid to those atoms.", "Electrons between the atoms, as in an electride, count as an atom's unless the density has a maximum there.", "The remaining notes are on the crystal's structure and ground state.", "r²SCAN can give a metal moments that are too large, or that the real one lacks, and can choose the wrong order."], "caution": "The crystal's structure or ground state is in some doubt; see the notes after the results.", "values": {"mean_charges_e": {"Ag": 1.07, "O": -0.05, "F": -0.69}, "mean_basin_volumes_Å3": {"Ag": 16.6, "O": 11.8, "F": 13.5}}, "structure": {"cell": {"a": 3.689, "b": 5.72, "c": 4.777, "alpha": 76.64, "beta": 83.76, "gamma": 84.52}, "sites": [["Ag", "2i", 0.331, 0.2935, 0.8474], ["O", "2i", 0.4013, 0.9382, 0.4577], ["F", "1a", 0, 0, 0], ["F", "2i", 0.2387, 0.4649, 0.2423]], "relaxed_in": "r²SCAN", "starting_structure": "a calculated one from the Alexandria database"}, "ground_state": {"method": "r²SCAN", "program": "our DFT code", "energy_above_hull_meV_per_atom": 77, "magnetic_order": "antiferromagnetic", "kind_of_order_is_decided_in_this_method": false}, "notes_on_the_results": {"notes": ["The remaining notes are on the crystal's structure and ground state.", "The magnetic order is undecided, since the lowest states are too close to rank with confidence.", "The crystal's O₂ or O₃ groups have unpaired electrons, which r²SCAN spreads into a band. The superoxides of K, Rb and Cs are really insulators (Kováčik et al., 2012, arXiv:1206.1423), and this crystal may well be one too."]}, "run_times": {"this_property": ["Our DFT code, r²SCAN single point with Bader charges (14 atoms, 540 k-points, spin-polarised): 96 s on 16 vCPUs (AMD EPYC)."]}}